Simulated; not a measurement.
{"title": "Selective deposition: binding and first reactions of RuO₄ [ruthenium tetroxide] on bare tetragonal W₂N(001), of the β-Mo₂N type", "notation": "A star marks what is bound to the surface.", "series": [{"series": "Selective deposition: RuO₄ [ruthenium tetroxide] on each surface", "what_changes": "the surface"}, {"series": "Selective deposition: each precursor on bare tetragonal W₂N(001), of the β-Mo₂N type", "what_changes": "the precursor"}], "method": {"slab": "The slab was cut from the bulk crystal, with 4 atomic layers. The lowest 2 are held at the bulk's places. The best arrangements from annealing with the learned potential PET-MAD-S were at most 0.01 eV lower in DFT. For this record DFT relaxed all but the 48 held atoms of the slab's 96 (W₆₄N₃₂), in a periodic cell of 12.10 by 12.10 Å at 90° (1.46 nm²) that is 25 Å high.", "dft": "Plane-wave PAW DFT, with a cutoff of 540 eV (around which the plane waves fade out), a 3×3 mesh of k-points centred on Γ, Gaussian smearing of 0.2 eV and a dipole correction. Each gas is one molecule in a box, at the same cutoff. Structures were converged on r²SCAN+rVV10's own forces, to 0.03 eV/Å unless a doubt says otherwise, by our optimiser, in which a learned potential only chooses the next point. Each energy is then a single point with a search for lower electronic states, magnetic ones included. The values in optB88-vdW, rev-vdW-DF2 and RPBE are such single points on r²SCAN+rVV10's structures, and not those methods' own minima or saddles. RPBE has no dispersion term, so can put a state that dispersion binds, as it does a large adsorbed molecule, far too high.", "search_for_poses": "Poses of the whole molecule were proposed by the learned potential PET-MAD-S 1.6.0 and another learned potential, from 208 starts and by brief heating. DFT relaxed 5 of the lowest. The bound state is the lowest that stayed whole, of those and of the reactions' own starts, and a lower one may exist.", "search_for_reactions": "The sorts of reaction were chosen by rule, from the molecule's groups and the face's sites. Each was searched with the potential PET-MAD (PET-MAD-S 1.6, learned from r²SCAN without spin), with D3(BJ) added, from many docked starts at a few sites of each kind and from the lowest poses, by climbing from half-made bonds and by driving them. DFT followed the likeliest paths of the likeliest sorts, going by their tops and by how firmly their products are held. A product is its own path's, and a lower one may lie at another site. A saddle has a negative curvature in DFT, and was followed down on both sides. No barrier was searched for between the gas, the bound state and a path's own start. A lower path, or another reaction altogether, may exist.", "warnings": "The optimiser's points go through the program's interface for dynamics, which can warn of a trajectory's energy whenever the search jumps to an unrelated structure. A real change of electronic state at a given structure shows against its single point, and is then listed as a doubt.", "states": "All of these are r²SCAN+rVV10's, unless a key names another method. An atom's number is its place in the cell, and a bonded neighbour is any atom within about 1.3 times the sum of the covalent radii, which at a saddle can be a mere contact. Energies count from the surface before the step, with any arriving gas far away. An imaginary wavenumber is from DFT's curvature along a direction that the optimiser's model gave, so its size is a lower limit. Atoms' moments are Hirshfeld's. Where a molecule has no bound empty level, its LUMO is a state of its box. A d band's centre is taken from 10 eV below the Fermi level to 5 eV above. The dipole is the whole cell's, and is positive where its positive end is on top. Lists of vibrations hold the other atoms still, and so can give a smaller imaginary one. Positions are those of the molecule and the atoms that hold it, with the vacuum along +z."}, "known_errors": ["This method's transition states missed our check against measurements: r²SCAN+rVV10 put 18 of 19, mostly of small molecules on silicon and metals, lower against the gas than experiments do, and was off by 0.38 eV on average (76% of their mean size, or 3.7 decades in a rate at 250 °C), and rev-vdW-DF2 by 0.30 eV (59%). A second check judged r²SCAN+rVV10's mean errors by pass marks that we fixed beforehand. Its measurements are mostly of small molecules, and its desorptions mostly of weakly bound ones, near 200 K. The 55 free-energy barriers to desorption from metals were 22% off, mostly too high, which passes, but is no better than guessing one value for all (rev-vdW-DF2 was 30% off, mostly too low, and misses). Without Au and Ag r²SCAN+rVV10's error is 32%, which would miss. The 31 on bare oxides and graphite were 18% off, which passes (rev-vdW-DF2 was 29% off, and misses). The 20 prefactors of desorption were 1.5 decades off, mostly too high, which only just passes, but is no better than guessing one value for all. The 16 free-energy barriers to a first reaction on metals were 26% off, mostly too low, which misses (rev-vdW-DF2 was 26% off, mostly too low, and misses). The 14 free-energy barriers to a layer's decomposition on metals were 51% off, mostly too high, which misses, and is no better than guessing one value for all (rev-vdW-DF2 was 50% off, and misses). The worst was four times too high, in a perfect layer that left its fragments no free site, and 3 more layers gave no value. The 10 chances that a precursor reacts at a collision were 4.2 decades off, too high in 8, which misses, and is no better than guessing one value for all (rev-vdW-DF2 was 4.0 decades off, too high in 8, and misses). About half of those references are our estimates from the dose that saturates a face, whereas the calculation is for its best site. The 12 chances that H₂ or CH₄ reacts at a collision with a metal were 1.6 decades off, too high in 12, which passes (rev-vdW-DF2 was 1.0 decades off, too high in 10, and passes). The 43 full layers' densities were 27% off, which misses. On metals the outcome was right for 42 of 43 molecules that react on heating, and 18 of 27 that leave whole, which misses. Another 5 of its slowest cases hadn't ended. No rate was checked for a precursor of Mo, Ru or Hf, on a native oxide, or for any precursor on a layer.", "In r²SCAN+rVV10, 39 bound states moved by 0.02 eV on average (1% of the binding), and by 0.2 eV at most. The tops of 34 fastest reactions moved by 0.11 eV (11% of the barrier): four were lower by 0.1 to 0.5 eV, and three were higher, the worst by 0.8 and 1.2 eV. Once a slower reaction's top fell by 0.5 eV, which made it the fastest. Both searches share their potentials and their rules for sites, so they can miss the same path.", "Outside the rates, energies are electronic ones, extrapolated to no smearing, with no zero-point, thermal or entropy terms and no spin–orbit coupling. They hold for this slab and coverage, and the slab's size wasn't varied for this case.", "The face is one ideal slab, without steps, defects or impurities other than any that its description names, and it carries one such molecule in each cell.", "These are calculated steps on ideal slabs, and no forecast of whether or where a film grows, even where the methods agree. A rule that we built on such steps called 22 of 50 published cases of selective deposition rightly (44%), where always saying “no selectivity” gets 25.", "The W₂N(001) slab isn't in its lowest form. The values here count from the slab as it was prepared, unless they say otherwise."], "doubts": ["This ordered crystal is a model of the cubic phase, whose N atoms are disordered."], "binding": {"value": {"quantity": "adsorption energy, which is negative where it binds. With its sign turned it's the barrier to desorption, if none lies in the way of adsorption", "eV": {"r²SCAN+rVV10": -11.46, "optB88-vdW": -10.25, "rev-vdW-DF2": -10.11, "RPBE": -8.48}, "agreement": "The slab's 3 methods with dispersion agree on the sign, and span 1.35 eV, or 12% of r²SCAN+rVV10's value. RPBE, without dispersion, has the same sign as r²SCAN+rVV10."}, "relaxed_poses_above_the_lowest_in_r²SCAN+rVV10_eV": "0.00, 0.14 (it reacted), 1.54 (it reacted), 3.27 (it reacted), 3.61. These are the relaxations' own energies, before any search for a lower magnetic state.", "held_by": "4 bonds between its O and the face's W", "shortest_distances_Å": {"its O to the face's W": 1.82}, "its_most_stretched_bond": "Ru–O, by 20%", "states": {"the surface alone": {"bonded_neighbours_Å": {"W90": "N61 2.01, N85 2.15, N86 2.16", "W93": "N64 2.01, N81 2.15, N88 2.16"}, "bader_charges_e": {"W90": 1.0, "W93": 0.99}, "moments_muB": {"cell": 0.0, "W90": -0.01, "W93": -0.01}, "work_function_eV": 3.89, "d_band_centres_from_the_fermi_level_eV": {"W90": -0.7, "W93": -0.7}, "cell's_moment_by_method_muB": {"r²SCAN+rVV10": 0.0, "rev-vdW-DF2": 0.0, "optB88-vdW": 0.0, "RPBE": 0.0}, "dipole_e_Å": 0.44}, "the free molecule": {"bonded_neighbours_Å": {"Ru97": "O101 1.68, O98 1.68, O100 1.68, O99 1.68", "O98": "Ru97 1.68", "O101": "Ru97 1.68"}, "bader_charges_e": {"Ru97": 2.42, "O98": -0.61, "O101": -0.61}, "homo_lumo_gap_eV": {"r²SCAN+rVV10": 3.5}}, "the bound molecule": {"bonded_neighbours_Å": {"W90": "O98 1.82, N85 2.17, N61 2.21, N86 2.22", "W93": "O101 1.82, N81 2.17, N64 2.21, N88 2.22", "Ru97": "O99 1.98, O100 1.98, O101 2.01, O98 2.01", "O98": "W90 1.82, Ru97 2.01", "O101": "W93 1.82, Ru97 2.01"}, "bader_charges_e": {"W90": 1.53, "W93": 1.53, "Ru97": 1.03, "O98": -0.96, "O101": -0.96, "sum over the atoms from the gas": -2.83}, "moments_muB": {"cell": 1.08, "W90": -0.02, "W93": -0.02, "Ru97": 0.92, "O98": 0.04, "O101": 0.04}, "work_function_eV": 4.5, "dipole_e_Å": -0.07}}, "vibrations": {"method": "r²SCAN+rVV10, harmonic, with imaginary wavenumbers written as negative", "moving_atoms": "O4Ru", "zero_point_energy_less_the_reactants_eV": 0.03, "wavenumbers_per_cm": [746, 731, 676, 662, 515, 437, 427, 420, 294, 288, 271, 232, 224, 137, 128]}, "positions_Å": "N61 7.56 13.62 10.05; N64 10.59 10.59 10.05; W76 7.55 10.56 12.16; W77 10.60 13.64 12.16; N81 12.18 12.10 12.19; N85 5.97 12.10 12.19; N86 9.08 15.20 12.17; N88 9.07 9.01 12.17; W90 7.54 13.61 12.26; W93 10.61 10.60 12.26; Ru97 9.08 12.10 13.91; O98 7.66 13.52 14.07; O99 10.47 13.51 14.00; O100 7.68 10.70 14.00; O101 10.49 10.69 14.07"}, "notes_on_the_binding": ["In optB88-vdW the atoms' moments differ much from r²SCAN+rVV10's in the surface alone and the bound molecule.", "In rev-vdW-DF2 the atoms' moments differ much from r²SCAN+rVV10's in the surface alone and the bound molecule.", "In RPBE the atoms' moments differ much from r²SCAN+rVV10's in the surface alone and the bound molecule."], "reactions": [{"sort": "scission of its Ru–O bond", "equation": "RuO₄ → RuO₃* + O*", "reacting_bonds": {"where_the_path's_search_began": "with only the ligand brought to a W atom bonded to three N", "bonds_to_break": ["Ru97–O98"], "pairs_that_the_search_drew_together": ["O98–W94"]}, "outcome": "One saddle was found on the path.", "doubts": ["Some of these results are doubtful; see the notes after them."], "values": [{"quantity": "barrier, from the bound molecule to the highest saddle", "eV": {"r²SCAN+rVV10": 1.06, "optB88-vdW": 0.88, "rev-vdW-DF2": 1.05, "RPBE": 1.12}, "agreement": "The slab's 3 methods with dispersion span 0.18 eV, or 17% of r²SCAN+rVV10's value."}, {"quantity": "energy of the highest saddle, from the reactants apart", "eV": {"r²SCAN+rVV10": -10.4, "optB88-vdW": -9.37, "rev-vdW-DF2": -9.06, "RPBE": -7.36}, "agreement": "The slab's 3 methods with dispersion agree on the sign, and span 1.34 eV, or 13% of r²SCAN+rVV10's value. RPBE, without dispersion, has the same sign as r²SCAN+rVV10."}, {"quantity": "reaction energy with all the products on the surface, from the reactants apart", "eV": {"r²SCAN+rVV10": -10.42, "optB88-vdW": -9.4, "rev-vdW-DF2": -9.09, "RPBE": -7.34}, "agreement": "The slab's 3 methods with dispersion agree on the sign, and span 1.33 eV, or 13% of r²SCAN+rVV10's value. RPBE, without dispersion, has the same sign as r²SCAN+rVV10."}], "notes": ["In the potential, 3 of the 17 paths that were found reached the product with no saddle.", "In optB88-vdW the atoms' moments differ much from r²SCAN+rVV10's in the surface before the step, the path's start, the saddle and the path's end.", "In rev-vdW-DF2 the atoms' moments differ much from r²SCAN+rVV10's in the surface before the step, the path's start, the saddle and the path's end.", "In RPBE the atoms' moments differ much from r²SCAN+rVV10's in the surface before the step, the path's start, the saddle and the path's end."], "states": [{"state": "the path's start", "is": "a minimum", "energy_eV": -11.19, "lengths_Å": {"Ru97–O98": 2.13, "O98–W94": 1.8}, "bonded_neighbours_Å": {"W94": "O98 1.80, N81 2.15, N57 2.17, N82 2.21", "Ru97": "O101 2.13, O98 2.13, O100 2.13, O99 2.13, W73 2.27", "O98": "W94 1.80, Ru97 2.13"}, "bader_charges_e": {"W94": 1.57, "Ru97": 0.93, "O98": -1.0, "sum over the atoms from the gas": -3.07}, "moments_muB": {"cell": 0.0, "W94": 0.0, "Ru97": 0.0, "O98": 0.0}, "work_function_eV": 4.31, "dipole_e_Å": 0.1, "other_bonds_since_the_reactants": "W73–Ru97, W89–O101, W90–O99 and W91–O100 formed, and Ru97–O99 and Ru97–O100 parted"}, {"state": "the saddle", "is": "a saddle", "energy_eV": -10.4, "lengths_Å": {"Ru97–O98": 3.77, "O98–W94": 1.79}, "imaginary_wavenumber_per_cm": 114, "bonded_neighbours_Å": {"W94": "O98 1.79, N81 2.09, N57 2.13, N82 2.31", "Ru97": "O99 1.98, O100 2.07, O101 2.24, W73 2.29", "O98": "W94 1.79, W78 2.45"}, "bader_charges_e": {"W94": 1.57, "Ru97": 0.79, "O98": -1.03, "sum over the atoms from the gas": -3.25}, "moments_muB": {"cell": 0.12, "W94": 0.01, "Ru97": 0.16, "O98": 0.0}, "work_function_eV": 4.29, "dipole_e_Å": 0.11, "other_bonds_since_the_reactants": "W73–Ru97, W78–O98, W89–O101, W90–O99 and W91–O100 formed, and Ru97–O101 parted"}, {"state": "the path's end", "is": "a minimum", "energy_eV": -10.42, "lengths_Å": {"Ru97–O98": 3.93, "O98–W94": 1.87}, "bonded_neighbours_Å": {"W94": "O98 1.87, N81 2.08, N57 2.08, N82 2.36", "Ru97": "O99 1.99, O100 2.07, O101 2.26, W73 2.28", "O98": "W94 1.87, W78 2.13"}, "bader_charges_e": {"W94": 1.5, "Ru97": 0.77, "O98": -1.07, "sum over the atoms from the gas": -3.31}, "moments_muB": {"cell": 0.41, "W94": 0.0, "Ru97": 0.12, "O98": 0.0}, "work_function_eV": 4.26, "dipole_e_Å": 0.13, "other_bonds_since_the_reactants": "W73–Ru97, W78–O98, W89–O101, W90–O99 and W91–O100 formed, and Ru97–O101 parted"}], "vibrations_at_its_top": {"method": "r²SCAN+rVV10, harmonic, with imaginary wavenumbers written as negative", "moving_atoms": "O4RuW", "zero_point_energy_less_the_reactants_eV": -0.02, "wavenumbers_per_cm": [756, 715, 671, 658, 435, 362, 285, 270, 252, 241, 218, 211, 149, 145, 138, 108, 94, -82]}, "positions_Å": {"the saddle": "N57 1.53 1.51 10.13; W73 4.52 1.52 11.80; W78 1.52 4.43 11.96; N81 -0.05 -0.02 12.35; N82 3.06 3.04 11.89; W89 4.43 -1.39 12.32; W90 7.51 1.63 12.24; W91 4.72 4.48 12.29; W94 1.31 1.58 12.24; Ru97 4.83 1.63 14.06; O98 1.22 2.68 13.65; O99 6.80 1.59 13.93; O100 4.79 3.70 13.93; O101 4.52 -0.59 13.93", "the path's end": "N57 1.54 1.51 10.14; W73 4.53 1.51 11.80; W78 1.50 4.39 12.00; N81 -0.06 -0.02 12.38; N82 3.08 3.03 11.89; W89 4.43 -1.39 12.33; W90 7.51 1.63 12.24; W91 4.73 4.48 12.29; W94 1.27 1.56 12.20; Ru97 4.84 1.65 14.06; O98 1.15 2.91 13.49; O99 6.82 1.59 13.94; O100 4.78 3.71 13.94; O101 4.53 -0.59 13.93"}, "notes_on_the_results": {"doubts": ["Its product is only a shoulder just past the saddle, and no settled form of it was found.", "At the path's start Ru97–O98 parted already. No saddle was located for that, and one may lie higher.", "By the path's start, W73–Ru97, W89–O101, W90–O99 and W91–O100 formed, and Ru97–O99, Ru97–O100 and Ru97–O101 parted too. The energies include that.", "At the saddle none of the step's own bonds is clearly forming or breaking: each is either well beyond a bond's length or little changed by the unstable mode, in which O98 moves most. So it's either a very loose saddle or that of another motion on the way, such as a group's turning. Values that rest on it are this path's, and a better path may lie lower.", "The single point of the path's end has a force of 0.09 eV/Å, where the run that made its structure had 0.01. That run had no spin, and the single point has moments."]}}], "rates": {"about": "Rates are by transition-state theory, from each named method's energies on r²SCAN+rVV10's structures, with a value for each temperature. The spread is the range of the methods' logarithms. rev-vdW-DF2 and optB88-vdW are close kin, so their agreement shows little. Gases are ideal, with their translation, rigid rotation, symmetry number and spin. Calculated vibrations are r²SCAN+rVV10's harmonic ones, of the whole molecule and of the surface's light atoms that it engages. A small imaginary one counts as real, and any under 50 cm⁻¹ is raised to that. Every site is taken to cover 0.2 nm², to match the calculated one, to ignore its neighbours and to trap each molecule that strikes it while it's empty. Desorption follows from that by detailed balance. “At once” marks a constant over kT/h, about 10¹³ s⁻¹, where this theory fails and no spread is given. A reaction's rate is how fast an unreacted site is converted for good, if that were its only reaction. A product can fall back until its by-product leaves, or until a further step uses it up, which is assumed to take a second. Only the time that a site spends unreacted is counted, so a rate can exceed that step's. The rate includes the wait for a molecule, so it can't exceed the collisions, and methods that all reach that limit may still differ on the barrier. Tunnelling, other conformers and a weakly bound molecule's free gliding are left out, so the spread isn't the whole error. These are single steps on an ideal face, and not rates of growth.", "celsius": [150, 250, 350, 450], "gas_pressure_Pa": 10, "log10_collisions_with_a_site_per_second": [4.3, 4.3, 4.2, 4.2], "the_whole_molecule": {"vibrations": "calculated", "entropy_of_adsorption_J_per_mol_K_at_250_C_and_1_bar": -198, "desorption": {"log10_prefactor_per_second_at_250_C": 18.4, "arrhenius_activation_energy_eV_at_250_C": {"r²SCAN+rVV10": 11.37, "rev-vdW-DF2": 10.02, "optB88-vdW": 10.17}, "log10_rate_constant_per_second": {"r²SCAN+rVV10": [-117.1, -91.2, -73.6, -61.0], "rev-vdW-DF2": [-101.0, -78.2, -62.7, -51.5], "optB88-vdW": [-102.7, -79.6, -63.9, -52.5], "spread": [16.1, 13.0, 10.9, 9.5]}}, "log10_share_of_sites_taken_if_it_did_not_react": {"r²SCAN+rVV10": [0.0, 0.0, 0.0, 0.0], "rev-vdW-DF2": [0.0, 0.0, 0.0, 0.0], "optB88-vdW": [0.0, 0.0, 0.0, 0.0], "spread": [0.0, 0.0, 0.0, 0.0]}}, "reactions": [{"equation": "RuO₄ → RuO₃* + O*", "note": "By r²SCAN+rVV10 at 150 °C its product mostly falls back, so its rate rests on the assumed further step, and would be higher if that is quicker, as when its parts move apart on the metal or one of them desorbs.", "vibrations": "calculated", "over_its_transition_state_from_the_bound_molecule": {"log10_prefactor_per_second_at_250_C": 13.7, "arrhenius_activation_energy_eV_at_250_C": {"r²SCAN+rVV10": 1.04, "rev-vdW-DF2": 1.03, "optB88-vdW": 0.86}, "log10_rate_constant_per_second": {"r²SCAN+rVV10": [1.3, 3.6, 5.2, 6.4], "rev-vdW-DF2": [1.4, 3.7, 5.3, 6.5], "optB88-vdW": [3.4, 5.4, 6.7, 7.7], "spread": [2.1, 1.8, 1.5, 1.3]}}, "log10_reverse_rate_constant_per_second": {"r²SCAN+rVV10": [12.3, 12.4, 12.4, 12.5], "rev-vdW-DF2": [12.2, 12.3, 12.4, 12.4], "optB88-vdW": [12.4, 12.4, 12.5, 12.5], "spread": [0.2, 0.1, 0.1, 0.1]}, "log10_rate_of_first_reaching_its_product_per_site_per_second": {"r²SCAN+rVV10": [1.3, 3.5, 4.2, 4.2], "rev-vdW-DF2": [1.4, 3.6, 4.2, 4.2], "optB88-vdW": [3.4, 4.2, 4.2, 4.2], "spread": [2.1, 0.7, 0.0, 0.0]}, "log10_rate_per_site_per_second": {"r²SCAN+rVV10": [-11.1, -8.8, -7.2, -6.1], "rev-vdW-DF2": [-10.8, -8.6, -7.0, -5.9], "optB88-vdW": [-9.0, -7.1, -5.8, -4.8], "spread": [2.1, 1.7, 1.4, 1.3]}}]}, "run_times": ["placing of the adsorbate's starts, by geometry alone: 2 s on 4 vCPUs (AMD EPYC).", "relaxations with a learned potential, and not DFT, 2 runs (101 atoms): 1 to 19 s each on one shared H100.", "anneals by molecular dynamics, and relaxations with a learned potential, and not DFT, 2 runs (101 atoms): 27 to 61 s each on one shared H100.", "search for poses with the learned potential PET-MAD-S 1.6.0 and D3 (101 atoms): 696 s on 16 vCPUs (Intel Xeon).", "r²SCAN+rVV10 relaxation, with the learned potential PET-MAD choosing the steps, 6 runs (96 to 101 atoms): 379 to 3,358 s each on 16 vCPUs (AMD EPYC, Intel Xeon).", "r²SCAN+rVV10 single point, with a search for lower electronic states, 5 runs (96 to 101 atoms): 4,848 to 12,344 s each on 16 vCPUs (AMD EPYC, Intel Xeon).", "r²SCAN+rVV10 relaxation of a molecule in the DFT code, with the learned potential PET-MAD choosing the steps (5 atoms): 27 s on 8 vCPUs (AMD EPYC).", "r²SCAN+rVV10 single point of a molecule in the DFT code, with a search for lower electronic states (5 atoms): 35 s on 8 vCPUs (AMD EPYC).", "r²SCAN+rVV10 relaxation, with the learned potential PET-MAD choosing the steps (101 atoms): 2,412 s on 32 vCPUs (Intel Xeon).", "r²SCAN+rVV10 single point, with a search for lower electronic states (101 atoms): 2,441 s on 32 vCPUs (Intel Xeon).", "search for the step's paths with the learned potential PET-MAD and D3(BJ) (101 atoms): 2,043 s on 16 vCPUs (AMD EPYC).", "r²SCAN+rVV10 search for saddles and their ends in the DFT code, with the learned potential PET-MAD choosing the steps (101 atoms): 2,859 s on 32 vCPUs (AMD EPYC).", "rev-vdW-DF2 single point of a molecule in the DFT code, with a search for lower electronic states (5 atoms): 14 s on 8 vCPUs (AMD EPYC).", "optB88-vdW single point of a molecule in the DFT code, with a search for lower electronic states (5 atoms): 13 s on 8 vCPUs (AMD EPYC).", "RPBE single point of a molecule in the DFT code, with a search for lower electronic states (5 atoms): 11 s on 8 vCPUs (AMD EPYC).", "rev-vdW-DF2 single point, with a search for lower electronic states, 2 runs (96 to 101 atoms): 561 to 783 s each on 32 vCPUs (Intel Xeon).", "optB88-vdW single point, with a search for lower electronic states, 2 runs (96 to 101 atoms): 247 to 495 s each on 32 vCPUs (AMD EPYC, Intel Xeon).", "RPBE single point, with a search for lower electronic states, 2 runs (96 to 101 atoms): 866 to 933 s each on 32 vCPUs (Intel Xeon).", "rev-vdW-DF2 single points on 3 structures in the DFT code, with a search for lower electronic states (101 atoms): 944 s on 32 vCPUs (AMD EPYC).", "optB88-vdW single points on 3 structures in the DFT code, with a search for lower electronic states (101 atoms): 1,114 s on 32 vCPUs (AMD EPYC).", "RPBE single points on 3 structures in the DFT code, with a search for lower electronic states (101 atoms): 2,271 s on 32 vCPUs (Intel Xeon).", "r²SCAN+rVV10 force constants by finite differences in the DFT code (101 atoms): 5,602 s on 32 vCPUs (Intel Xeon).", "r²SCAN+rVV10 force constants by finite differences in the DFT code (5 atoms): 96 s on 8 vCPUs (AMD EPYC).", "r²SCAN+rVV10 force constants by finite differences in the DFT code, 3 runs (96 to 101 atoms): 1,280 to 5,027 s each on 16 vCPUs (Intel Xeon)."]}